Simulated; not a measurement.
{"property": "binding energies and charge levels of a defect pair", "host": "zinc-blende CdTe", "formula": "CdTe", "space_group": "F-43m", "defect": "a vacancy of Te next to an interstitial H", "symbol": "v_Te–H_i", "method": "The defects' values and the gaps are calculated by DFT, and not measured. The main ones are the hybrid HSE06's, with r²SCAN's beside them where those were obtained. The program is the DFT code, a plane-wave PAW code, at 420 eV, with one mean-value k-point in each supercell. In every functional the cell is held at r²SCAN's lattice, and the host's sites and the distances between them are r²SCAN's. At each charge r²SCAN relaxed many starts in the small cell (sites, bonds made or broken, spins and random moves), and the best of those in the main cell. HSE06 then relaxed the best few at the charges that might be stable, with further starts where a carrier might settle on one atom. Charged cells have Kumagai and Oba's correction (Phys. Rev. B 89, 195205), by our own code, with the static permittivity. Band edges are the perfect crystal's in the same functional, a hybrid's from a coarse mesh plus r²SCAN's change to a fine one, and they aren't shifted to the measured gap. As a check of the size, r²SCAN's lowest structures were relaxed again in the large cell. There is no spin–orbit coupling, dispersion term or vibrational energy. Each run's spin is collinear and fixed. Open shells with no net spin were tried only on dangling bonds in a covalent crystal, or where some moments had turned over by themselves. Holes on separate anions were mostly tried only with parallel spins, so their net spin is undecided.", "known_error": "Against 60 measured levels of pairs, most of them in Si and none a deep one in an oxide, this method's HSE06 missed by 0.09 eV on average and by at most 0.42, so close levels or spins may be in the wrong order, and 14 of the 60 came out metastable or at or beyond a band's edge. Against 18 measured binding energies HSE06 missed by 0.21 eV on average and by at most 0.74, nearly always binding too strongly. Other functionals' values weren't checked against measurements. Levels in wide-gap oxides and nitrides are probably less sure, since they move with the share of exact exchange. The large cell moved about 95% of r²SCAN's levels and bindings by 0.09 eV or less, though it tends to move a layered host's further. Searching 61 defects again, with three times the random moves, found a lower state in HSE06 for 5 of them, by 0.2 to 0.5 eV, and at 7 of 183 stable charges.", "definitions": "The two parts are nearest neighbours of their kinds of site, and an interstitial lies beside its partner or on an atom beside it. A binding energy is the separate parts' energy less the pair's, so it's positive where they attract. At a fixed charge the parts share it in the cheapest way that their counted states allow, which may leave a hole (h⁺) or an electron (e⁻) to the crystal. At a given Fermi level each has its own stable charge, and electrons come and go at that level. A neutral defect is the lowest of its neutral state and its charged ones with their carriers given to the crystal, at the band's edge or self-trapped. Each charge has the lowest sites, shape and spin that were found for it, so a level may join states on unlike sites. Levels are thermodynamic. Stable charges, structures and unlabelled values are HSE06's. A level at or just beyond an edge is of a localised state, and may lie inside the real gap, above all where HSE06's is too narrow. Another functional's values are for the same charges, from its own valence band, and may lie outside its own gap. They're left out where no such state was obtained in it, or its lowest isn't counted. A state isn't counted if a carrier has over 30% of its weight spread on the far half of the atoms, so shallow, hydrogen-like levels are missing, and such a donor or acceptor shows as charged across the gap. Nor is one in which the host breaks down at an extreme charge, by joining its anions with more holes than the parts bring or by further atoms leaving their sites, though most that have a milder charge's shape do count, as do most pairs with v_O at +2. Such states weren't searched in full. A state's energy is its cell's less the perfect cell's, with its electrons exchanged at the valence band's top and no reservoir for its atoms. Its nearest atoms are in Å from its middle. An atom's moment is the spin in its share of the cell, which can be a neighbour's dangling bond's. A small v is a vacancy.", "notes_with_values_in_HSE06_unless_they_name_another_method": [], "band_gap_eV": {"HSE06": 1.51, "r2SCAN": 1.17}, "binding_energies": {"at_fixed_charge": [{"reaction": "v_Te(+2) + H_i(+1) → v_Te–H_i(+3)", "binding_eV": {"HSE06": -0.55, "r2SCAN": -0.54, "r2SCAN_in_the_large_cell": -0.55}}, {"reaction": "v_Te(0) + H_i(+1) → v_Te–H_i(+1)", "binding_eV": {"HSE06": 1.57, "r2SCAN": 1.51, "r2SCAN_in_the_large_cell": 1.52}}, {"reaction": "v_Te(0) + H_i(-1) → v_Te–H_i(-1)", "binding_eV": {"HSE06": 1.3, "r2SCAN": 1.32, "r2SCAN_in_the_large_cell": 1.34}}], "by_fermi_level_in_HSE06": [{"fermi_level": "the valence band's top", "reaction": "v_Te(+2) + H_i(+1) → v_Te–H_i(+3)", "binding_eV": {"HSE06": -0.55}}, {"fermi_level": "mid-gap", "reaction": "v_Te(+2) + H_i(+1) + 2 e⁻ → v_Te–H_i(+1)", "binding_eV": {"HSE06": 0.82}}, {"fermi_level": "the conduction band's bottom", "reaction": "v_Te(0) + H_i(-1) → v_Te–H_i(-1)", "binding_eV": {"HSE06": 1.3}}], "between_neutral_defects_in_HSE06": {"binding_eV": {"HSE06": 1.57}, "with_their_carriers_in_the_crystal": ["v_Te–H_i(+1)", "H_i(+1)"]}}, "stable_charges_in_HSE06": [3, 1, -1], "charge_transition_levels": [{"transition": "(+3/+1)", "above_valence_band_eV": {"HSE06": 0.07, "r2SCAN": -0.25, "r2SCAN_in_the_large_cell": -0.25}, "below_conduction_band_in_HSE06_eV": 1.44}, {"transition": "(+1/-1)", "above_valence_band_eV": {"HSE06": 1.48, "r2SCAN": 1.11, "r2SCAN_in_the_large_cell": 1.11}, "below_conduction_band_in_HSE06_eV": 0.04}], "levels_of_metastable_charges_between": [{"transition": "(0/-1)", "above_valence_band_eV": {"HSE06": 0.99, "r2SCAN": 0.65}, "below_conduction_band_in_HSE06_eV": 0.53}], "parts_alone": {"v_Te": {"stable_charges_in_HSE06": [2, 0], "charge_transition_levels": [{"transition": "(+2/0)", "above_valence_band_eV": {"HSE06": 1.13, "r2SCAN": 0.78, "r2SCAN_in_the_large_cell": 0.78}, "below_conduction_band_in_HSE06_eV": 0.38}], "levels_of_metastable_charges_between": [{"transition": "(+1/0)", "above_valence_band_eV": {"HSE06": 0.62, "r2SCAN": 0.27, "r2SCAN_in_the_large_cell": 0.27}, "below_conduction_band_in_HSE06_eV": 0.89}]}, "H_i": {"stable_charges_in_HSE06": [1, -1], "charge_transition_levels": [{"transition": "(+1/-1)", "above_valence_band_eV": {"HSE06": 1.34, "r2SCAN": 1.01, "r2SCAN_in_the_large_cell": 1.01}, "below_conduction_band_in_HSE06_eV": 0.17}], "levels_of_metastable_charges_between": [{"transition": "(0/-1)", "above_valence_band_eV": {"HSE06": 0.88, "r2SCAN": 0.56, "r2SCAN_in_the_large_cell": 0.56}, "below_conduction_band_in_HSE06_eV": 0.63}]}}, "states": [{"method": "HSE06", "charge": 3, "stable_for_fermi_levels_eV": [0.0, 0.07], "net_spin_μB": 0, "structure": "One H lies between the sites, with 1 Te at 1.66 Å. A 4-fold site of Te is empty, 2.81 Å from the H. Of the host's other atoms, these have drawn apart: Cd–Te from 2.84 to 4.12 Å.", "energy_eV": {"HSE06": 6969.824}, "of_which_Kumagai_Oba_correction_eV": 0.663, "nearest_atoms": ["H -0.46 0.94 -0.94", "Te 0.20 2.02 -2.02", "Cd 2.72 1.07 -1.07", "Cd -1.31 0.56 -4.16", "Cd -1.31 4.16 -0.56", "Te -2.93 -0.93 -2.37", "Te -2.93 2.38 0.94", "Cd 2.51 -2.99 2.99", "Cd -1.62 -3.02 -1.12", "Cd -1.62 1.13 3.02", "Cd 2.54 4.41 -4.41"], "next_state_found": {"method": "HSE06", "higher_by_eV": {"HSE06": 0.15}, "net_spin_μB": 0, "structure": "One Cd lies between the sites, with 1 H at 2.55 Å and 2 Te at 2.64 Å. One H lies between the sites, with 1 Te at 1.67 Å. A 4-fold site of Te is empty, 3.81 Å from the Cd and 3.56 Å from the H. A 4-fold site of Cd is empty, 1.32 Å from the Cd and 1.54 Å from the H. The two empty sites are 2.84 Å apart. Those two atoms are 2.55 Å apart."}}, {"method": "HSE06", "charge": 1, "stable_for_fermi_levels_eV": [0.07, 1.48], "net_spin_μB": 0, "structure": "One H lies between the sites, with 2 Cd at 1.95 to 1.96 Å. A 4-fold site of Te is empty, 1.09 Å from the H.", "energy_eV": {"HSE06": 6969.967}, "of_which_Kumagai_Oba_correction_eV": 0.04, "nearest_atoms": ["H -0.55 0.00 0.00", "Cd -1.17 -1.31 -1.31", "Cd -1.17 1.31 1.31", "Cd 2.59 2.04 -2.04", "Cd 2.60 -2.04 2.04", "Te -2.74 0.04 -3.25", "Te -2.74 -3.25 0.04", "Te -2.74 3.25 -0.04", "Te -2.74 -0.04 3.25"], "next_state_found": {"method": "HSE06", "higher_by_eV": {"HSE06": 0.16}, "net_spin_μB": 0, "structure": "One H lies between the sites, with 1 Cd at 1.76 Å. A 4-fold site of Te is empty, 0.61 Å from the H."}}, {"method": "HSE06", "charge": 0, "stable_for_fermi_levels_eV": null, "net_spin_μB": 1, "structure": "One H lies between the sites, with 2 Cd at 1.88 to 1.96 Å. A 4-fold site of Te is empty, 1.10 Å from the H. Of the host's other atoms, these have drawn together: Cd–Cd from 4.64 to 3.36 Å. Its largest moments, in μB, are 0.31 on Cd, 0.17 on Cd and 0.10 on H.", "energy_eV": {"HSE06": 6971.931}, "of_which_Kumagai_Oba_correction_eV": 0}, {"method": "HSE06", "charge": -1, "stable_for_fermi_levels_eV": [1.48, 1.51], "net_spin_μB": 0, "structure": "One H lies between the sites, with 2 Cd at 1.91 to 1.92 Å. A 4-fold site of Te is empty, 1.49 Å from the H. Of the host's other atoms, these have drawn together: Cd–Cd from 4.64 to 2.80 Å.", "energy_eV": {"HSE06": 6972.919}, "of_which_Kumagai_Oba_correction_eV": 0.142, "nearest_atoms": ["H 0.75 0.00 0.00", "Cd 1.10 -1.33 1.33", "Cd 1.09 1.33 -1.33", "Cd -2.44 -0.98 -1.00", "Cd -2.44 1.00 0.98", "Te 2.59 -3.30 -0.06", "Te 2.59 0.06 3.30", "Te 2.58 3.30 0.05", "Te 2.58 -0.05 -3.30"], "next_state_found": {"method": "HSE06", "higher_by_eV": {"HSE06": 0.25}, "net_spin_μB": 0, "structure": "One Cd lies between the sites, with 1 H at 2.00 Å, 1 Cd at 2.74 Å and 2 Te at 3.04 to 3.30 Å. One H lies between the sites, with 2 Cd at 1.81 to 2.00 Å. A 4-fold site of Cd is empty, 1.52 Å from the Cd and 2.82 Å from the H. A 4-fold site of Te is empty, 1.53 Å from the Cd and 1.46 Å from the H. The two empty sites are 2.84 Å apart. Those two atoms are 2.00 Å apart."}}], "search": {"charges_tried": [-3, -2, -1, 0, 1, 2, 3, 4, 5], "r2SCAN_relaxations_in_the_small_cell": 499, "r2SCAN_relaxations_in_the_main_cell": 44, "HSE06_relaxations": 10}, "host_crystal": {"lattice": "relaxed in r²SCAN", "primitive_cell_Å": ["3.2787 -3.2787 0.0000", "-3.2787 0.0000 -3.2787", "3.2787 3.2787 0.0000"], "atoms_Å": ["Cd 0.0000 0.0000 0.0000", "Te 1.6394 -1.6394 -1.6393"], "static_permittivity_in_r2SCAN_xx_yy_zz": [10.7, 10.7, 10.7], "supercells": {"small": {"atoms": 64, "nearest_image_Å": 13.1}, "main": {"atoms": 216, "nearest_image_Å": 19.7, "matrix": [[-3, -6, -3], [-3, 0, 3], [-3, 0, -3]], "k_point": [0.23, -0.23, -0.25]}, "large": {"atoms": 304, "nearest_image_Å": 24.1}}}, "run_times": ["search of many r²SCAN relaxations, four at a time, in the small cell, 14 runs (63 to 65 atoms): 2,585 to 7,558 s each on 16 vCPUs (AMD EPYC, Intel Xeon).", "r²SCAN relaxation, in the main cell, 45 runs: 7 to 63 s each on one H100.", "HSE06 band edges, in the primitive cell (2 atoms): 16 s on 32 vCPUs (AMD EPYC).", "r²SCAN band edges, in the primitive cell, 2 runs (2 atoms): 8 to 29 s each on 32 vCPUs (AMD EPYC).", "HSE06 relaxation, in the main cell, 11 runs: 29 to 110 s each on one H100.", "r²SCAN relaxation, in the large cell, 4 runs: 12 to 19 s each on one H100."]}